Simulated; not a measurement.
{"film": "amorphous Ga–Zn oxide (Ga:Zn = 5:1)", "defect": "one H in an oxygen vacancy", "method": "Plane-wave PAW DFT in VASP 6.6.1, with the potentials In_d, Ga_d_GW, Zn, O and H, at 450 eV, in a periodic amorphous cell of about 72 metal atoms, made self-consistent at the one k-point (¼, ¼, ¼). Each run begins with a rough one in PBEsol, which in a charged cell gives a BRMIX warning, as it starts from neutral atoms. Every run is a single point at a structure that r²SCAN relaxed in our DFT code, in a cell that a learned potential had quenched. A defect's structure is a minimum from a search about one site. It needn't be the lowest there, nor its charge the stable one. The cell has one defect for about 100 O, and a uniform background cancels any charge. Its O are matched to the perfect film's by the least movement, which also names any vacant site, and a distance from the defect is from the nearest of that site and its H. r²SCAN and LAK are meta-GGAs, and HSE06 is a screened hybrid. A shift is a core electron's binding energy, as XPS sees it, less its element's mean in the perfect cell. An initial-state shift has no hole, and is that of the depth of r²SCAN's 1s level, for the metals too. A shift with the hole comes from the cost in total energy of taking an electron from one atom's O 1s, In 3d, Ga 2p or Zn 2p shell and out of the cell, while the valence electrons relax, without spin, and the atoms and the other core electrons are held. That cost less the 1s level's depth is set against its mean over eight O, or two atoms of that metal, drawn at random from the perfect cell, and the difference is added to the initial-state shift. A defect's cell is aligned with the perfect one on the levels of the half of the atoms that lie furthest from the defect. The atoms described are any hydroxyl's O, the nearest metal to any H on metal and, where electrons are trapped, the nearby metal or pair of metals whose spheres gain most s electrons in r²SCAN. Beside an H, those must also match the metals that hold the electrons in our DFT code. If that leaves no O or no metal, the most changed one is added, which is that within 4 Å whose 1s level the defect moves most, up or down. In, Ga and Zn count as bonded to O within 2.65, 2.35 and 2.5 Å, and to H within 2.45, 2.2 and 2.25, and H to O within 1.3.", "film's_making": "The film is modelled by 8 cubic, periodic and stoichiometric cells of 174 atoms, with no surface and no hydrogen of their own. A learned potential cooled each from a melt, at 10 K/ps from 1,900 to 700 K, at no pressure. r²SCAN relaxed the cells to zero pressure, though a cube keeps a shear stress of about 1 GPa, and aged them: it put a vacancy (neutral, and +2) or a proton at each O, or a hydride beside each metal atom, relaxed, undid that and relaxed again, and kept any form that was over 0.04 eV lower with no O–O or metal–metal bond. A wider search can still find lower ones. A sputtered or ALD film isn't made so, and its structure may differ.", "known_errors": "An initial-state shift can have the wrong sign beside a defect: in our first 450 or so defects, r²SCAN's hole added 0.4 to 1.0 eV at a hydroxyl, and took 0.3 to 1.0 eV from a metal with trapped electrons, 0.2 ± 0.1 from a hydride's metal and 0.1 ± 0.2 from an O beside a vacancy. Beside a charged defect that was alone, with no free carriers, the shifts would be roughly 0.2 eV higher for each positive charge and lower for each negative one, which can be 100% of them, and that isn't added. The few drawn atoms leave the zero of the shifts with a hole unsure by about 0.04 eV, or 8% of a shift of 0.5 eV. In five defects' cells, a cutoff of 600 eV or four k-points moved r²SCAN's shifts by at most 0.01 eV, or 2% of their mean size. Between gases, such shifts were within about 5% of those of PySCF with all electrons, though each metal had only two or three gases. No larger cell was tried, and no second code has repeated a film.", "lab_check": "Against hydroxyls' measured O 1s shifts in eight crystalline hydroxides and oxyhydroxides, r²SCAN's were 14% (0.16 eV) off on average, mostly too small, which passes our bar of 25%. LAK's and HSE06's were 12% off. In amorphous InGaZnO₄, ZnGa₂O₄ and ZnAl₂O₄, seven separations of O 1s from a metal's line, less the same in that metal's own oxide, were 92% (0.23 eV) off in r²SCAN, which misses that bar, though the sources themselves scatter by 0.1 to 0.3 eV. The shifts of metal–metal bonds in GaSe and InSe had the right sign and were 33% too small, but are too few for a test. No shift at a vacancy or a hydride was checked.", "series": "XPS shifts: single H atoms in oxygen vacancies in amorphous Ga–Zn oxide (Ga:Zn = 5:1)", "cell": {"name": "cell 8, site 133", "atoms_with_no_defect": "Ga60 Zn12 O102", "side_Å": 12.8, "film's_density_g/cm³": 5.2}, "charge": "−1", "hydrogen_is": "H on metal", "metals_about_the_vacant_site_in_the_perfect_film": "Ga3", "atoms_within_4_Å_of_the_defect_or_described_below,_by_their_numbers_in_this_cell,_xyz_in_Å": "the vacant site: 0.25 0.39 -0.97; H 173: 0.00 0.00 0.00; Ga 25: -1.45 -0.52 0.10; Ga 51: 1.79 -0.08 -1.03; Ga 37: 0.38 1.97 -1.69; O 139: -2.08 1.17 0.90; O 171: -1.23 -1.64 1.67; O 93: 2.57 -0.03 0.74; O 141: -1.49 2.00 -2.24; O 106: -1.07 -2.36 -0.84; O 78: 1.73 -2.03 -1.02; O 153: 0.06 3.16 -0.25; Ga 23: -0.78 2.47 1.24; O 116: -2.95 -0.56 -1.02; O 94: 0.80 2.17 2.19; Ga 2: -0.68 -0.63 3.10; Ga 43: 2.40 1.64 1.46; O 167: 3.46 0.32 -1.86; Ga 20: 0.30 -2.75 -2.09; O 170: 2.77 2.57 -0.08; Ga 13: -0.86 -3.27 0.79; O 75: 1.37 3.10 -2.93; O 172: 0.96 0.01 3.45; Zn 70: -2.93 0.81 -2.57; O 122: 0.63 -1.92 -3.77; O 154: 2.23 0.75 -4.36", "about_this_form": ["Its H is bonded as at charge +1, and metals nearby trap the two further electrons. Except in Ga-rich films with no In, such forms nearly always lie over their site's form at +1 in HSE06, even with the Fermi level at the conduction edge."], "atoms": [{"line": "O 1s of atom 139", "is": "the most changed O within 4 Å", "neighbours_(and_how_many_O_each_metal_has)": "Ga at 1.87 Å (4 O), Ga at 1.95 Å (5 O), Ga at 1.98 Å (4 O)", "from_the_defect_Å": 2.55, "in_the_perfect_film": "Ga at 1.87 Å (4 O), Ga at 1.95 Å (5 O), Ga at 2.02 Å (5 O)", "moved_from_there_Å": 0.16, "initial-state_shift_in_r²SCAN_eV": -0.12, "of_which_the_change_from_the_perfect_film_eV": -0.24, "shift_with_the_hole_eV": {"r²SCAN": -0.27, "LAK": -0.25, "HSE06": -0.27}}, {"line": "Ga 2p of atom 25", "is": "the nearest metal to an H on metal", "neighbours": "O at 1.87, 1.93, 1.98 and 2.10 Å; H at 1.54 Å; nearest metal Ga at 2.89 Å", "from_the_defect_Å": 1.54, "in_the_perfect_film": "O at 1.88, 1.92, 1.93, 1.95 and 2.03 Å; nearest metal Ga at 2.94 Å", "moved_from_there_Å": 0.31, "initial-state_shift_in_r²SCAN_eV": 0.09, "of_which_the_change_from_the_perfect_film_eV": -0.3, "shift_with_the_hole_eV": {"r²SCAN": -0.17, "LAK": -0.1, "HSE06": -0.17}}, {"line": "Ga 2p of atom 37", "is": "a metal with a share of the trapped electrons", "neighbours": "O at 1.90, 1.95 and 1.96 Å; nearest metal Ga at 2.57 Å", "from_the_defect_Å": 1.74, "in_the_perfect_film": "O at 1.85, 1.86, 1.87 and 1.92 Å; nearest metal Zn at 2.99 Å", "moved_from_there_Å": 0.38, "s_electrons_gained_in_r²SCAN": 0.12, "initial-state_shift_in_r²SCAN_eV": 0.06, "of_which_the_change_from_the_perfect_film_eV": -0.16, "shift_with_the_hole_eV": {"r²SCAN": -0.47, "LAK": -0.42, "HSE06": -0.47}}, {"line": "Ga 2p of atom 51", "is": "a metal with a share of the trapped electrons", "neighbours": "O at 1.90, 1.94 and 1.95 Å; H at 2.07 Å; nearest metal Ga at 2.57 Å", "from_the_defect_Å": 1.61, "in_the_perfect_film": "O at 1.83, 1.85, 1.86 and 1.89 Å; nearest metal Ga at 3.03 Å", "moved_from_there_Å": 0.46, "s_electrons_gained_in_r²SCAN": 0.09, "initial-state_shift_in_r²SCAN_eV": 0.18, "of_which_the_change_from_the_perfect_film_eV": -0.02, "shift_with_the_hole_eV": {"r²SCAN": -0.33, "LAK": -0.28, "HSE06": -0.33}}], "other_atoms_within_4_Å": {"columns": "the atom (and its neighbours), its distance from the defect in Å, its initial-state shift in r²SCAN, and the change in that from the perfect film, in eV", "rows": ["O 171 (Ga3) 2.64 0.46 -0.13", "O 93 (Ga3) 2.68 -0.01 -0.08", "O 141 (Ga2Zn) 2.69 0.04 -0.01", "O 106 (Ga3Zn) 2.72 -0.01 -0.09", "O 78 (Ga3) 2.83 0.31 -0.09", "O 153 (Ga2Zn) 2.87 -0.27 -0.11", "Ga 23 (4 O) 2.87 0.09 0.05", "O 116 (Ga2Zn2) 3.17 0.43 0.03", "O 94 (Ga3) 3.19 -0.10 -0.07", "Ga 2 (4 O) 3.23 0.17 0.00", "Ga 43 (4 O) 3.25 -0.15 -0.08", "O 167 (Ga4) 3.33 -0.08 0.06", "Ga 20 (4 O) 3.34 -0.03 -0.08", "O 170 (Ga2Zn) 3.45 -0.31 0.01", "Ga 13 (4 O) 3.48 0.16 -0.09", "O 75 (Ga3) 3.52 -0.02 -0.07", "O 172 (Ga3) 3.58 -0.28 -0.07", "Zn 70 (4 O) 3.58 0.44 0.04", "O 122 (Ga3) 3.65 0.47 -0.08", "O 154 (Ga3) 3.94 0.03 -0.03"]}, "initial-state_shifts_in_r²SCAN_of_the_cell's_101_O": {"mean_change_from_the_perfect_film_of_the_15_within_4_Å_eV": -0.07, "greatest_eV": {"here": 0.91, "at_the_same_sites_in_the_perfect_film": 0.9}, "number_over_+0.8_eV": {"here": 1, "at_the_same_sites_in_the_perfect_film": 1}}, "rough_addition_to_the_shifts_beside_the_defect_if_it_were_alone,_with_no_background_or_free_carriers,_as_a_point_charge_in_the_film's_calculated_static_permittivity_eV": -0.24, "mean_seconds_for_one_hole_on_16_vCPUs,_with_the_last_two_starting_from_r²SCAN's_orbitals": {"the start in PBEsol": 333, "r²SCAN": 433, "LAK": 454, "HSE06": 3190}, "run_times": ["r²SCAN ground state, with core levels and field gradients, in VASP, 2 runs (174 atoms): 587 to 838 s each on 16 vCPUs (AMD EPYC, Intel Xeon).", "single points with a core hole in r²SCAN, then LAK, then HSE06, in VASP, 4 runs (174 atoms): 3,856 to 5,055 s each on 16 vCPUs (AMD EPYC, Intel Xeon).", "LAK ground state, with core levels and field gradients, in VASP (174 atoms): 1,247 s on 16 vCPUs (AMD EPYC).", "HSE06 ground state, with core levels and field gradients, in VASP (174 atoms): 3,421 s on 16 vCPUs (AMD EPYC)."]}